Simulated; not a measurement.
{"formula": "AgPS", "space_group": "Pnma", "property": "point defect", "of": {"defect": "O on S's site"}, "method": {"name": "HSE06 supercell at one k-point, with the atoms held where r²SCAN left them after a search in PBEsol, and corrected for its size", "program": "VASP 6.6.1, with our DFT code for the band gap and the permittivities, and pydefect 0.10.1 for the correction"}, "notes": ["Charges from +2 to −2 were calculated, in a supercell of 72 atoms whose images lie 11.8 Å apart. There, at one mean-value k-point, away from Γ, VASP relaxed 15 defect structures with PBEsol, and then, with r²SCAN, the best at each charge that the defect held. A relaxation stops, often at its first step in the second functional, once it is predicted to gain under 4 meV more in the first or 8 meV in the second, and that gain is counted. One that runs out of steps may have up to 50 meV left. The size correction (after Kumagai and Oba) uses a static permittivity of 9.6 to 10.6 by axis, from our DFT code's perturbation theory with r²SCAN. That functional gives this crystal a direct gap of only 0.49 eV, so the permittivity is a rough one, from a coarse k-mesh that avoids the points of high symmetry.", "VASP then ran HSE06 on one of the defect's structures and on the perfect cell, with the atoms held. Those are the states that were stable in r²SCAN or might become so, and the hybrid hasn't tested any other charge. The valence-band top is the perfect cell's highest level, moved by r²SCAN's step from its k-point to the true top, and the gap of 0.9 eV is HSE06's by our DFT code.", "An electron that might trap itself beside it wasn't sought. Only the nearest neighbours are listed, so longer bonds may be left out.", "The remaining notes are on the crystal's structure and ground state.", "r²SCAN puts Cu's and Ag's filled d levels too high, so such a compound's gap is typically 0.6 to 1.1 eV too narrow, and can close."], "values": {"host_band_gap_eV": 0.89, "stable_charges": [0], "transition_levels": []}, "structure": {"cell": {"a": 11.992, "b": 3.541, "c": 5.878}, "sites": [["Ag", "4c", 0.1468, 0.25, 0.0913], ["P", "4c", 0.0013, 0.25, 0.3739], ["S", "4c", 0.3428, 0.25, 0.2666]], "relaxed_in": "r²SCAN", "starting_structure": "a calculated one from the Alexandria database"}, "ground_state": {"method": "r²SCAN", "program": "our DFT code", "energy_above_hull_meV_per_atom": 35, "magnetic_order": "none"}, "notes_on_the_results": {"notes": ["The defect is neutral at every Fermi level, with no level found in the gap. No positive state was found to be stable in the gap. No negative state was found to be stable in the gap.", "Counting from the valence-band top, the study from r²SCAN's energies, in the same gap, has no level in the gap.", "At a charge of 0, it has 1 P at 1.54 Å, where S had 1 P at 2.07 Å, and lies 0.4 Å off the site."], "on_the_method": {"known_error": "This sort of defect wasn't checked systematically, but donors' levels deeper than 0.1 eV were 0.3 eV from measured ones on average, and anion vacancies' 0.5 eV."}}, "run_times": {"this_property": ["Our DFT code, r²SCAN single point (12 atoms, 48 k-points): 8 s on 4 vCPUs (AMD EPYC).", "Our DFT code, HSE06 single point with band energies (12 atoms, 64 k-points, bands at 1 k-point): 65 s on 16 vCPUs (AMD EPYC).", "Our DFT code, HSE06 single point (12 atoms, 64 k-points): 46 s on 16 vCPUs (AMD EPYC).", "Our DFT code, r²SCAN single point with band energies (12 atoms, 120 k-points, bands at 4 k-points): 10 s on 4 vCPUs (AMD EPYC).", "Our DFT code, r²SCAN DFPT permittivity and Born charges with their ground state (12 atoms, 30 k-points): 1.8 min on 16 vCPUs (AMD EPYC).", "Our DFT code, r²SCAN DFPT Γ-point phonons with their ground state (12 atoms, 30 k-points): 6.3 min on 16 vCPUs (AMD EPYC).", "pydefect, finite-size charge corrections, 12 runs: 2 to 3 s each on 4 vCPUs (AMD EPYC), summing to 31 s.", "Its runs, timed or not, include those on the perfect crystal, and the semilocal search for the defect's structures."]}}